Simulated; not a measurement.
{"formula": "Cs4TlPb3F12", "space_group": "Im-3m", "property": "orbital make-up of the electronic states", "method": {"name": "r²SCAN, with Löwdin's projections of the states", "program": "our DFT code", "known_error": "In our tests on 61 crystals, our DFT code and VASP agreed within 0.05 eV on a centre and 1 point on a share nine times in ten, but another choice of orbitals often changes a share by 10 to 60% of itself, and typically moves a centre by 0.1 eV, or by 0.3 for an early metal's d and 0.7 for a metal's p."}, "notes": ["Our DFT code projects the states on free atoms' orbitals, made orthogonal by Löwdin's method, and our own script averages over energy, so counts and shares are approximate.", "A shell's centre is the mean energy of the middle 80% of its filled states, over all its element's atoms, and its marks are the means around their 10% and 90% points. Its count includes its share of the bonds, so a formally empty shell has one too.", "What a shell has below the lowest energy that is counted, as in the 2s bands of N, O and F, is left out, so its count can be short.", "Energies are from the Fermi level, and states are counted down to −12 eV, or −17 for Cs 5p, Tl 6s and Pb 6s. A shell may have gaps between its marks, so its centre is a mean and needn't be a level. Weight in a distant band can pull a mark far out, and the centre too.", "Densities of states are of both spins, and are converged to about 5%, except beside narrow peaks and in dips. Those at the Fermi level are averaged over about 0.1 eV, so beside a steep edge they take in its tail.", "The empty d shell of Cs isn't projected on, though those of Ca, Sr and Ba are. So the other atoms' figures take in part of that weight, and can read up to about a fifth higher than they would beside one of those three.", "The rest of the states lies in shells that aren't named, such as most elements' outer s, or in no orbital, as between the atoms. Most metals' empty p shells aren't projected on, so their neighbours' counts and shares take in part of that weight.", "These states are calculated without spin–orbit coupling, which would split Cs 5p, Pb 6p and Tl 6p."], "caution": "The crystal's structure or ground state is in some doubt; see the notes after the results.", "values": {"filled_shells": {"Cs 5p": {"electrons_per_atom": 5.9, "centre_eV": -8.22, "lower_mark_eV": -8.4, "upper_mark_eV": -7.9}, "Tl 6s": {"electrons_per_atom": 1.4, "centre_eV": -3.59, "lower_mark_eV": -7.1, "upper_mark_eV": -0.1}, "Tl 6p": {"electrons_per_atom": 0.5, "centre_eV": -4.95, "lower_mark_eV": -8.0, "upper_mark_eV": -2.7}, "Pb 6s": {"electrons_per_atom": 1.8, "centre_eV": -5.97, "lower_mark_eV": -8.7, "upper_mark_eV": -1.4}, "Pb 6p": {"electrons_per_atom": 0.7, "centre_eV": -5.06, "lower_mark_eV": -7.3, "upper_mark_eV": -2.8}, "F 2p": {"electrons_per_atom": 5.7, "centre_eV": -4.15, "lower_mark_eV": -5.7, "upper_mark_eV": -3.5}}, "states_at_the_fermi_level_per_eV_per_atom": 0.17, "mean_states_per_eV_per_atom_in_ranges_from_the_fermi_level": {"−1.5 to 0 eV": 0.1, "−0.3 to 0 eV": 0.14, "0 to 0.3 eV": 0.14, "0 to 1.5 eV": 0.033}, "shares_at_the_fermi_level_percent": {"Tl 6s": 45, "F 2p": 38, "Pb 6s": 7, "Pb 6p": 6, "the rest": 4}, "states_at_the_fermi_level_per_eV_per_atom_of_its_element": {"Tl 6s": 1.49, "Tl 6p": 0.01, "Pb 6s": 0.082, "Pb 6p": 0.062, "F 2p": 0.1}}, "structure": {"cell": {"a": 9.607}, "sites": [["Cs", "8c", 0.25, 0.25, 0.25], ["Tl", "2a", 0, 0, 0], ["Pb", "6b", 0, 0.5, 0.5], ["F", "12d", 0.25, 0, 0.5], ["F", "12e", 0.2514, 0, 0]], "relaxed_in": "r²SCAN", "starting_structure": "a calculated one from the Alexandria database"}, "ground_state": {"method": "r²SCAN", "program": "our DFT code", "energy_above_hull_meV_per_atom": 43, "magnetic_order": "none"}, "notes_on_the_results": {"notes": ["Within 1.5 eV of the Fermi level the density of states, per eV and atom and averaged over about 0.1 eV, is highest (0.30) at −1.35 eV. It stays above half of that from −1.53 to −1.12 eV, which reaches beyond those 1.5 eV. Within 1.5 eV of the Fermi level it is lowest (0.000) at the upper end of that range.", "The remaining notes are on the crystal's structure and ground state.", "The ground state's Fermi level lies about 0.6 eV above a gap of about 0.3 eV, with 1 electron between them for every 20 atoms, and about 0.7 eV below a gap of about 2.5 eV, with 1 hole between them for every 20 atoms.", "In our runs, under 1% of the halogen-rich crystals that began from a measured structure were metals without moments. So the real crystal may distort, split its valences or take moments, and have a gap, though HSE06 seldom opened one in such a metal's own structure."]}, "run_times": {"this_property": ["Our DFT code, r²SCAN single point with density of states (20 atoms, 6×6×6 k-mesh, 10×10×10 k-mesh for the density of states): 42 s on 16 vCPUs (Intel Xeon)."]}}